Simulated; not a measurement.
{"step": "CO* → C* + O*", "face": "D0₂₃-ZrAl₃(110)", "about": "Part of a network of reactions for the thermal atomic layer deposition of ZrAl3 on itself. The slab was cut from the crystal at rev-vdW-DF2's lattice (a = 4.007, c = 17.296 Å), and is 8.6 Å thick, with its lowest 57% of atoms held and Al outermost. In rev-vdW-DF2 it had the lowest surface energy of 26 endings of 5 low-index faces that aren't polar, each in its smallest cell, at chemical potentials midway between those of the film's equilibria with its two neighbouring solids. In rev-vdW-DF2's tests of this slab with Cl, CO and an adatom, a finer k-mesh than the energies' moved an energy of adsorption by up to 0.03 eV (1.9%), a wider cell (where the site was the same) by 0.01 eV (0.7%), and more held layers by 0.05 eV (3.6%), where the percentages are of those energies' mean size. The film is taken to be this form of the crystal, though it may grow in another, or be amorphous.", "method": "Plane-wave PAW DFT in our DFT code. rev-vdW-DF2 made the structures and vibrations, from starts that learned potentials proposed, and r²SCAN+rVV10, optB88-vdW and RPBE are single points on those structures. optB88-vdW is close kin to rev-vdW-DF2, so their agreement shows little, and RPBE has no dispersion, so it binds large fragments too weakly. A star marks what is adsorbed. Each fragment is alone in its cell on a clean face, where a film that grows is crowded and rough. Energies are electronic, with no zero-point energy unless they say so. The slab is Al66Zr18, with its lowest 48 atoms held, in a cell of 1.47 nm² by 22.5 Å, with a dipole correction. Its k-mesh is 2×2 shifted for structures and 3×3 shifted for energies, which are extrapolated from a Gaussian smearing of 0.2 eV. Each energy had a search for lower electronic states. rev-vdW-DF2's also tested for a magnet, and the other methods have spin only where it found one. Wavenumbers are with the slab held still, so by the reduced mass the stretch of a bond to one of its atoms is too low, by up to about half where that atom is much the lighter. Reactants and products are each at their lowest found, and apart, from runs that aren't among those timed here. Free molecules and solids were relaxed in rev-vdW-DF2 too, in cells and meshes of their own, and each method has one cutoff for them and the slab. Atoms count as bonded within 1.22 times the sum of their covalent radii plus 0.1 Å, and hollows of different stacking aren't told apart.", "search": "The learned potential PET-MAD began 18 scans and 40 guesses with the bonds half made, and refined the lowest, which it also tried at 24 other places. Another learned potential climbed from 32 copies of the lowest tops. DFT tried 3 of the lowest paths, and a lower one may exist. Moves between sites and conformers are taken to be faster than the step. One calculator jumped between all these structures, which is the likely cause of any warning on its trajectory's energy.", "known_errors": ["Against 15 barriers of small molecules on Ru, Rh, Ir and NiAl, derived from measurements (three are those of functionals that match molecular beams, one of them RPBE), the mean absolute error was 0.41 eV (46% of the mean size) in rev-vdW-DF2, 0.50 (55%) in r²SCAN+rVV10, 0.35 (39%) in optB88-vdW and 0.16 (18%) in RPBE. On average rev-vdW-DF2 put the 7 from the gas 0.56 eV (77%) too low, the 5 splittings on the surface 0.29 eV (31%) too low and the 3 recombinations 0.28 eV (22%) too high. In rev-vdW-DF2, 29 differences between them of over 0.2 eV (0.87 on average) were 58% off, and 86% had the right sign. So rev-vdW-DF2 missed our pass mark (0.2 eV and 25%, with differences under 50% off and 85% right in sign). RPBE met it. Trends between faces are barely tested. No measured case had a halogen, a precursor or a large ligand, or was on Mo or a silicide.", "A random 162 steps were searched again on PET-MAD alone, about three times as hard and from another seed. In rev-vdW-DF2 its top was over 0.1 eV lower (about 14% of a typical barrier) in 24, and that much higher in 11. Only 10 of the lower ones were converged saddles that lead to the products, and those were at most 0.5 eV lower.", "As a test of the program alone, VASP made r²SCAN+rVV10 single points on the same structures for 1099 steps of smaller fragments without spin. Its barriers differed from our DFT code's by a mean 0.004 eV (0.6% of their mean size), and by at most 0.03."], "outcome": "In DFT a rough band between a minimum of the reactants and one of the products showed no saddle above both, so the top is the highest minimum on it.", "top_above_the_reactants_eV": {"rev-vdW-DF2": 0.36, "r²SCAN+rVV10": 0.34, "optB88-vdW": 0.3, "RPBE": 0.67, "range": "0.37 eV, 89% of their mean size (0.06 eV without RPBE)"}, "top_above_the_free_molecule_eV": {"rev-vdW-DF2": -0.73, "r²SCAN+rVV10": -0.72, "optB88-vdW": -0.74, "RPBE": 0.02, "range": "0.76 eV, 138% of their mean size (0.02 eV without RPBE)", "signs": "too near zero to tell"}, "reaction_energy_eV": {"rev-vdW-DF2": -1.55, "r²SCAN+rVV10": -1.75, "optB88-vdW": -1.76, "RPBE": -1.1, "range": "0.66 eV, 43% of their mean size (0.21 eV without RPBE)", "signs": "agree"}, "rates": {"about": "By transition-state theory, at kT/h over the highest in free energy of the top and the two sides, with no tunnelling, diffusion or count of equivalent paths. Where two fragments meet, a constant is per site, and is to be multiplied by both coverages. The adsorbate's atoms vibrate harmonically on a rigid slab, with imaginary modes and those under 50 cm⁻¹ raised to that, which understates the entropy of what is loosely bound.", "°C": [200, 300, 400], "forward": {"rev-vdW-DF2_zero_point_change_to_the_top_eV": -0.03, "rev-vdW-DF2_prefactor_over_the_top_at_300_°C_per_s": "9.7e+11", "log10_rate_constant_per_s": {"rev-vdW-DF2": [8.4, 9.1, 9.6], "r²SCAN+rVV10": [8.6, 9.2, 9.7], "optB88-vdW": [9.1, 9.6, 10.0], "RPBE": [5.1, 6.3, 7.2], "range": [4.0, 3.3, 2.8], "range_without_RPBE": [0.7, 0.5, 0.4]}}, "backward": {"rev-vdW-DF2_zero_point_change_to_the_top_eV": -0.01, "rev-vdW-DF2_prefactor_over_the_top_at_300_°C_per_s": "1.3e+13", "log10_rate_constant_per_s": {"rev-vdW-DF2": [-7.2, -3.6, -1.0], "r²SCAN+rVV10": [-9.1, -5.2, -2.4], "optB88-vdW": [-8.8, -4.9, -2.1], "RPBE": [-5.8, -2.4, -0.1], "range": [3.3, 2.8, 2.3], "range_without_RPBE": [1.9, 1.6, 1.4]}}, "from_the_gas": {"about": "Of an ideal gas that is trapped at every collision, and then either leaves or takes this step, on 15 sites a nm².", "collisions_per_site_and_s_at_10_Pa": [15000.0, 14000.0, 13000.0], "log10_chance_per_collision": {"rev-vdW-DF2": [0.0, 0.0, 0.0], "r²SCAN+rVV10": [0.0, 0.0, 0.0], "optB88-vdW": [0.0, 0.0, 0.0], "RPBE": [-4.2, -4.0, -3.9], "range": [4.2, 4.0, 3.9], "range_without_RPBE": [0.0, 0.0, 0.0]}}}, "in_rev-vdW-DF2": {"apart": {"CO*": "C to 1 Zr", "C*": "C to 2 Al and 2 Zr", "O*": "O to 2 Al and 1 Zr"}, "along_the_path": {"before": {"eV_against_the_top_on_the_structures_mesh": 0.0, "parting_C1–O2_Å": 1.49, "bonded": "C to 3 Al and 1 Zr; O to 2 Al"}, "top": {"eV_against_the_top_on_the_structures_mesh": 0.0, "parting_C1–O2_Å": 1.49, "bonded": "C to 3 Al and 1 Zr; O to 2 Al"}, "after": {"eV_against_the_top_on_the_structures_mesh": -1.75, "parting_C1–O2_Å": 3.14, "bonded": "C to 3 Al and 1 Zr; O to 3 Al"}}, "at_the_top": {"bonds_to_the_slab_Å": {"C1–Al(s)": [2.05, 2.13, 2.23], "C1–Zr(s)": [2.21], "O2–Al(s)": [1.86, 2.02]}, "own_bonds_Å": {"C1–O2": 1.49}, "bader_charge_e": -2.74, "bader_charges_e": {"C1": -1.39, "O2": -1.35}, "work_function_eV": {"clean": 4.21, "with_it": 4.16}, "d_band_centre_of_the_bonded_atoms_when_clean_eV": 1.24, "largest_move_of_a_slab_atom_Å": 0.55, "wavenumbers_cm-1": "240 317 385 424 467 756", "structure_Å": "C1 0.00 0.00 0.01; O2 1.22 -0.14 0.85; Zr(s) -1.24 -1.15 -1.41; Al(s) 0.62 1.14 -1.58; Al(s) 1.05 -1.85 0.13; Al(s) -1.77 1.36 -0.07; Al(s) 2.92 0.57 0.01"}}, "notes": ["Another path has a saddle in rev-vdW-DF2, at +0.25 eV from this top.", "No barrier was sought between the gas and its adsorbed state."], "run_times": ["a search for a fragment's poses with the learned potential PET-MAD (86 atoms): 184 s on 16 vCPUs (AMD EPYC).", "a search for a step's saddles with the learned potential PET-MAD (86 atoms): 708 s on 16 vCPUs (AMD EPYC).", "rev-vdW-DF2 search for a saddle and its ends in our DFT code, with the learned potential PET-MAD choosing the steps (86 atoms): 1,253 s on 16 vCPUs (AMD EPYC).", "rev-vdW-DF2 relaxation of a slab in our DFT code (84 atoms): 34 s on 16 vCPUs (Intel Xeon).", "rev-vdW-DF2 single point on a slab in our DFT code, with a search for lower electronic states, 3 runs (84 to 86 atoms): 20 to 526 s each on 16 vCPUs (AMD EPYC, Intel Xeon).", "r²SCAN+rVV10 single point on a slab in our DFT code, with a search for lower electronic states, 2 runs (84 to 86 atoms): 74 to 87 s each on 16 vCPUs (AMD EPYC).", "optB88-vdW single point on a slab in our DFT code, with a search for lower electronic states, 2 runs (84 to 86 atoms): 35 to 95 s each on 16 vCPUs (AMD EPYC, Intel Xeon).", "RPBE single point on a slab in our DFT code, with a search for lower electronic states, 2 runs (84 to 86 atoms): 25 to 26 s each on 16 vCPUs (AMD EPYC).", "searches for saddles and their ends with a learned potential, and not DFT (86 atoms): 15 s on one shared H100.", "rev-vdW-DF2 force constants of an adsorbate by finite differences in our DFT code (86 atoms): 219 s on 16 vCPUs (Intel Xeon)."]}